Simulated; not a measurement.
{"formula": "HfV2", "space_group": "I4_1/amd", "property": "the elastic constants, and the bulk, shear and Young's moduli, in HSE06+D3", "method": {"name": "small strains in HSE06, starting from the crystal as relaxed in HSE06+D3", "program": "dft", "run_in": "HSE06+D3", "in_general": "The crystal is relaxed in HSE06, with D3 dispersion if its ground state is in HSE06+D3 or has layers, chains or molecules, and strained slightly along each independent direction, in its magnetic order. Each cell's atoms are relaxed on a coarse k-mesh, and r²SCAN's change of stress on a fine one corrects for that, except in magnetic, correlated or nearly gapless insulators. The moduli are Hill's means at 0 K. The DFT code relaxes the crystal and each strained cell's atoms, and gives the stresses. Our own scripts combine them and fit the constants."}, "caution": "Some of these results are doubtful; see the notes after them.", "structure": {"origin_choice": 2, "cell": {"a": 5.489, "c": 6.517}, "sites": [["Hf", "4a", 0, 0.75, 0.125], ["V", "8d", 0, 0, 0.5]], "relaxed_in": "HSE06+D3", "starting_structure": "a measured one from the Crystallography Open Database"}, "values": {"bulk_modulus_in_HSE06+D3_in_GPa": 138, "shear_modulus_in_HSE06+D3_in_GPa": 68, "Young's_modulus_in_HSE06+D3_in_GPa": 176}, "notes_on_the_results": {"notes": ["The DFT code strained the relaxed crystal in HSE06+D3. Its largest moment is 1.57 μB. Its stresses are corrected for a coarse k-mesh by runs of r²SCAN+rVV10. r²SCAN+rVV10 has next to no gap there, so a second coarse mesh checks that correction. HSE06 is poor for d metals. In a magnetic alloy or element, HSE06+D3 has several states of the d orbitals, and one of lower symmetry may lie below this one. In our tests in HSE06 one did in four of eight such metals, by 0.04 to 0.21 eV per atom.", "Elastic constants in GPa (atoms relaxed under strains of about 2%, x along a and y in the plane of a and b): C₁₁ = 226, C₁₂ = 76.1, C₁₃ = 98.4, C₃₃ = 244, C₄₄ = 57.5, C₆₆ = 90.8.", "A polycrystal, by Hill's mean: bulk modulus 138 GPa, shear modulus 68.3 GPa, Young's modulus 176 GPa, Poisson's ratio 0.29.", "The constants are rough, as the moments change abruptly under strain.", "With 32 k-points on the coarse mesh in place of 27, the bulk and shear moduli are 133 and 67.8 GPa, and single strains' stiffnesses move by up to 5%.", "Held at HSE06+D3's lattice and not its own, and with its atoms relaxed, r²SCAN+rVV10 gives a bulk modulus of 134 GPa and a shear modulus of 47.1 GPa."], "on_the_method": {"caveats": ["The DFT code strained the relaxed crystal in HSE06+D3. Its largest moment is 1.57 μB. Its stresses are corrected for a coarse k-mesh by runs of r²SCAN+rVV10.", "The constants are rough, as the moments change abruptly under strain.", "With 32 k-points on the coarse mesh in place of 27, the bulk and shear moduli are 133 and 67.8 GPa, and single strains' stiffnesses move by up to 5%.", "r²SCAN+rVV10 has next to no gap there, so a second coarse mesh checks that correction. HSE06 is poor for d metals. In a magnetic alloy or element, HSE06+D3 has several states of the d orbitals, and one of lower symmetry may lie below this one. In our tests in HSE06 one did in four of eight such metals, by 0.04 to 0.21 eV per atom."]}}, "run_times": {"this_calculation": ["r²SCAN+rVV10 relaxation in a fixed cell for the elastic constants, 5 runs (12 atoms, 1,089 k-points, spin-polarised): from 8.2 min to 21 min (both of those: 6 steps) on 16 vCPUs, summing to 64 min.", "HSE06+D3 relaxation in a fixed cell for the elastic constants, 5 runs (12 atoms, 3×3×3 k-mesh, spin-polarised): from 8.4 min (6 steps) to 18 min (5 steps) on 16 vCPUs, summing to 63 min.", "r²SCAN+rVV10 single point for the elastic constants, 9 runs (12 atoms, spin-polarised): from 53 s (3×3×3 k-mesh) to 1.8 min (32 k-points) on 4 vCPUs (Intel Xeon), summing to 11 min.", "r²SCAN+rVV10 single point for the elastic constants, 5 runs (12 atoms, 1,089 k-points, spin-polarised): 86 s to 3.3 min each on 16 vCPUs (AMD EPYC), summing to 11 min.", "HSE06+D3 single point for the elastic constants, 4 runs (12 atoms, 32 k-points, spin-polarised): 8.0 to 19 min each on 16 vCPUs, summing to 43 min.", "Together these used 49 vCPU-hours."]}}